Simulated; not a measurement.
{"formula": "Tl2CaNpS4", "space_group": "P2/m", "property": "electric field gradients and quadrupole couplings", "method": {"name": "r²SCAN+rVV10", "program": "dft", "known_error": "In our tests on 74 crystals, none a known magnet or with a U, 83 quadrupole couplings lay typically 10% from the measured ones, but small ones can be far off, and in four salts with nearly degenerate d orbitals Fe's Mössbauer splittings were mostly 1.6 to 3 times too large."}, "notes": ["The gradients are for atoms at rest. Vzz is the tensor's principal value of largest size. A coupling is the size of eQVzz/h, for the isotope's tabulated quadrupole moment Q (Stone, IAEA, INDC(NDS)-0833, 2021). A site's number counts its element's sites in the structure's order.", "Spin–orbit coupling is left out, which can move the gradients at and beside Tl and Np. In our tests it moved some heavy elements' by next to nothing, and Bi's in Bi₂Se₃ by over half.", "We haven't compared a gradient at Tl1 and Tl2 with measurement, so the known error doesn't cover it.", "The gradients are those of the magnetic state, whose order, uneven filling of the orbitals or slight distortion can give a site a gradient or an asymmetry that the structure's symmetry forbids. Where it makes a site's atoms differ, the largest is given. An NQR line leaves out the hyperfine field of that order, which would split it.", "The remaining notes are on the crystal's structure and ground state.", "A partly filled 5f shell has several states in r²SCAN, and a calculation can end in one that is up to 0.1 eV per atom above the lowest, with another gap and another ranking of the magnetic orders.", "The ground state's moments on neptunium are the spins alone, without the orbital moments that spin–orbit coupling brings. The real moments on neptunium, and their order, may be quite different, or they may vanish.", "r²SCAN puts the filled 5f levels of neptunium too high and the empty ones too low, so the real gap may be much wider than r²SCAN's.", "r²SCAN+rVV10 can choose the wrong magnetic order, or give one to a crystal that really has none."], "caution": "Some of these results are doubtful; see the notes after them.", "values": {"sites": {"Tl1": {"Vzz_1e21_V_per_m2": -6.05, "asymmetry": 0.07}, "Tl2": {"Vzz_1e21_V_per_m2": -7.38, "asymmetry": 0.2}, "Ca": {"Vzz_1e21_V_per_m2": 1.06, "asymmetry": 0.29, "isotope": "43Ca", "quadrupole_coupling_size_MHz": 1.05, "highest_NQR_line_MHz": 0.223}, "Np": {"Vzz_1e21_V_per_m2": null}, "S1": {"Vzz_1e21_V_per_m2": 1.77, "asymmetry": 0.24, "Vzz_axis": "along c", "isotope": "33S", "quadrupole_coupling_size_MHz": 2.96, "highest_NQR_line_MHz": 1.5}, "S2": {"Vzz_1e21_V_per_m2": -1.5, "asymmetry": 0.96, "Vzz_axis": "at 76° to its shortest bond (to Np)", "isotope": "33S", "quadrupole_coupling_size_MHz": 2.52, "highest_NQR_line_MHz": 1.44}}}, "structure": {"cell": {"a": 6.965, "b": 4.068, "c": 7.765, "beta": 107.36}, "sites": [["Tl", "1a", 0, 0, 0], ["Tl", "1e", 0.5, 0.5, 0], ["Ca", "1f", 0, 0.5, 0.5], ["Np", "1g", 0.5, 0, 0.5], ["S", "2m", 0.2504, 0, 0.7004], ["S", "2n", 0.2775, 0.5, 0.2991]], "relaxed_in": "r²SCAN+rVV10", "starting_structure": "a calculated one from the Alexandria database"}, "ground_state": {"method": "r²SCAN+rVV10", "program": "dft", "energy_above_hull_meV_per_atom": 16, "magnetic_order": "antiferromagnetic"}, "notes_on_the_results": {"notes": ["In 10²¹ V/m², Vzz comes out as +12.5 (asymmetry 0.38) at Np. That isn't given as a value, since the f shell may be partly filled, and this calculation can't be relied on for which of its orbitals are filled.", "By Löwdin's projections, S1's p orbital along the axis of Vzz holds 1.51 electrons, and the two across it 1.59 each on average; S2's p orbital along the axis of Vzz holds 1.59 electrons, and the two across it 1.52 each on average. These counts move charge from anions to cations, so they compare only between sites with like neighbours, and to about 0.03 electron. In our tests an imbalance of under 0.2 electron followed the gradient poorly.", "Where the asymmetry is near 1, Vzz's sign and axis say little."]}, "run_times": {"this_property": ["r²SCAN+rVV10 single point with electric field gradients (16 atoms, 100 k-points, spin-polarised): 73 s on 16 vCPUs (AMD EPYC).", "r²SCAN+rVV10 single point (16 atoms, 100 k-points, spin-polarised): 2.6 min on 16 vCPUs (Intel Xeon).", "Together these used 61 vCPU-minutes."]}}